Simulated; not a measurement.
{"formula": "RhPd2Cu", "space_group": "P4/mmm", "property": "Bader charges", "method": {"name": "r²SCAN, with Bader's analysis of the density", "program": "our DFT code", "known_error": "In our tests on over 100 crystals, our DFT code's and VASP's mean charges of an element differed by 0.01 e in the median, and by about 0.3 e at most, in perchlorates, where our DFT code's match a calculation with all the electrons."}, "notes": ["A Bader charge is not an oxidation state: in a salt it's usually smaller, and in an alloy it also counts how the atoms share the space.", "Our own script averages the atoms' charges, and gives any maximum of the density on a bond between two like atoms of a non-metal or metalloid to those atoms.", "Electrons between the atoms, as in an electride, count as an atom's unless the density has a maximum there.", "The remaining notes are on the crystal's structure and ground state.", "r²SCAN can give a metal moments that are too large, or that the real one lacks, and can choose the wrong order."], "caution": "The crystal's structure or ground state is in some doubt; see the notes after the results.", "structure": {"cell": {"a": 2.738, "c": 7.413}, "sites": [["Rh", "1a", 0, 0, 0], ["Pd", "2h", 0.5, 0.5, 0.2611], ["Cu", "1b", 0, 0, 0.5]], "relaxed_in": "r²SCAN", "starting_structure": "a calculated one from the Alexandria database"}, "values": {"mean_charges_e": {"Rh": 0.09, "Pd": -0.16, "Cu": 0.23}, "mean_basin_volumes_Å3": {"Rh": 14.5, "Pd": 15.0, "Cu": 11.1}}, "ground_state": {"method": "r²SCAN", "program": "our DFT code", "energy_above_hull_meV_per_atom": 58, "magnetic_order": "ferromagnetic"}, "notes_on_the_results": {"notes": ["The remaining notes are on the crystal's structure and ground state.", "The ground state leaves out spin–orbit coupling, which is strong on Rh, and can change or remove the moments, and with them the order and any gap."]}, "run_times": {"this_property": ["Our DFT code, r²SCAN single point with Bader charges (4 atoms, 3,888 k-points, spin-polarised): 73 s on 4 vCPUs (Intel Xeon)."]}}